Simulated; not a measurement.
{"formula": "Ba2Pt6GaB", "space_group": "R-3m", "property": "electric field gradients and quadrupole couplings", "method": {"name": "r²SCAN", "program": "dft", "known_error": "These runs use's own PAW data, which differ from the ground state's."}, "notes": ["The gradients are for atoms at rest. Vzz is the tensor's principal value of largest size. A coupling is the size of eQVzz/h, for the isotope's tabulated quadrupole moment Q (Stone, IAEA, INDC(NDS)-0833, 2021).", "Spin–orbit coupling is left out, which can move the gradients at and beside Pt. In our tests it moved some heavy elements' by next to nothing, and Bi's in Bi₂Se₃ by over half.", "We haven't compared a gradient at Pt with measurement, so the known error doesn't cover it."], "caution": "Some of these results are doubtful; see the notes after them.", "values": {"sites": {"Ba": {"Vzz_1e21_V_per_m2": -2.68, "asymmetry": 0.0, "isotope": "137Ba", "quadrupole_coupling_size_MHz": 15.3, "highest_NQR_line_MHz": 7.66}, "Pt": {"Vzz_1e21_V_per_m2": -20.0, "asymmetry": 0.01, "Vzz_axis": "towards a neighbouring B"}, "Ga": {"Vzz_1e21_V_per_m2": -11.6, "asymmetry": 0.0, "isotope": "69Ga", "quadrupole_coupling_size_MHz": 47.9, "highest_NQR_line_MHz": 23.9}, "B": {"Vzz_1e21_V_per_m2": 0.01}}}, "structure": {"cell": {"a": 5.983, "c": 18.816}, "sites": [["Ba", "6c", 0, 0, 0.2861], ["Pt", "18h", 0.1525, 0.8475, 0.1101], ["Ga", "3a", 0, 0, 0], ["B", "3b", 0, 0, 0.5]], "relaxed_in": "r²SCAN", "starting_structure": "a calculated one from the Alexandria database"}, "ground_state": {"method": "r²SCAN", "program": "dft", "energy_above_hull_meV_per_atom": 38, "magnetic_order": "none"}, "notes_on_the_results": {"notes": ["Among the atoms of Pt, Vzz lies along 3 different directions.", "By Löwdin's projections in the DFT code, Pt's d orbitals hold 9.01 electrons, and dxy + dx²−y² − (dxz + dyz)/2 − dz² is +0.28, with z along the axis of Vzz. These counts move charge from anions to cations, so they compare only between sites with like neighbours, and to about 0.03 electron. A positive imbalance makes Vzz more positive, but uneven p orbitals, which aren't counted, often outweigh it.", "The gradient at Pt is what is left of large parts that cancel.", "At Ba, Ga and B, a coarser mesh of k-points may change the gradient by up to a quarter, or by 0.04 × 10²¹ V/m² where it is small.", "At B the asymmetry comes out as 0.00, and 11B's coupling and highest NQR line as 0.014 and 0.007 MHz. Only Vzz is given as a value, and it shows only that the gradient is near zero, since in a metal so small a one may be mostly the k-mesh's noise."]}, "run_times": {"this_property": ["r²SCAN single point with electric field gradients (10 atoms, 2,646 k-points): 87 s on 4 vCPUs (Intel Xeon).", "r²SCAN single point with electric field gradients on a coarser k-mesh as a check (10 atoms, 11×11×11 k-mesh): 67 s on 4 vCPUs (Intel Xeon).", "r²SCAN single point (10 atoms, 675 k-points): 31 s on 4 vCPUs (AMD EPYC).", "Together these used 12 vCPU-minutes."]}}